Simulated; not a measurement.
{"formula": "ZnC4N6", "space_group": "Pnma", "property": "Raman spectrum", "method": {"name": "harmonic modes at Γ, from force constants by displacements in r²SCAN+rVV10, and Born charges and Raman tensors by perturbation theory in r²SCAN, with Placzek's formula for a powder's areas at 532 nm and 300 K, off resonance", "program": "The DFT code, with our own scripts for the modes, their symmetries and their areas", "known_error": "In our tests on 40 insulators, half of 110 measured Raman lines were met within 1.4%, and nine in ten within 7%; the line of largest area was the one that is measured strongest in 8 of 10 crystals (whose spectra we took from memory), and no efficiency was set against a measured one."}, "notes": ["Strongest means of largest area. Widths aren't calculated, and a narrow line may stand taller.", "A mode whose frequency is imaginary or zero has no Raman strength.", "Only a few kinds of bond are examined in naming a mode's motion, so it may also stretch others.", "A negative frequency is an imaginary one.", "The remaining notes are on the crystal's structure and ground state.", "The gap in r²SCAN+rVV10 is typically 20 to 30% too narrow, by our tests."], "caution": "Some of these results are doubtful; see the notes after them.", "structure": {"cell": {"a": 7.66, "b": 7.6, "c": 11.33}, "sites": [["Zn", "4c", 0.2162, 0.25, 0.1558], ["C", "4c", 0.0641, 0.25, 0.478], ["C", "4c", 0.3625, 0.25, 0.4724], ["C", "8d", 0.2259, 0.1007, 0.7755], ["N", "4c", 0.004, 0.25, 0.0649], ["N", "4c", 0.1613, 0.25, 0.8039], ["N", "4c", 0.2154, 0.25, 0.5259], ["N", "4c", 0.4187, 0.25, 0.0525], ["N", "8d", 0.226, 0.0425, 0.2569]], "relaxed_in": "r²SCAN+rVV10", "starting_structure": "a measured one from the Crystallography Open Database"}, "values": {"lines_allowed_by_symmetry": 66, "strongest_line_cm-1": 2346, "strongest_line_percent_of_area": 16, "strongest_line_efficiency_1e-9_per_cm_per_sr": 180, "total_efficiency_1e-9_per_cm_per_sr": 1100, "lines": [{"frequency_cm-1": -17, "symmetry": "B3g", "area_percent_of_strongest": null, "kinetic_energy_and_motion": "N 61%, C 30%; shifts C₂N₃ groups"}, {"frequency_cm-1": -15, "symmetry": "B1g", "area_percent_of_strongest": null, "kinetic_energy_and_motion": "N 42%, Zn 39%, C 19%"}, {"frequency_cm-1": 19, "symmetry": "Ag", "area_percent_of_strongest": null, "kinetic_energy_and_motion": "N 44%, Zn 32%, C 25%; shifts C₂N₃ groups"}, {"frequency_cm-1": 33, "symmetry": "B2g", "area_percent_of_strongest": null, "kinetic_energy_and_motion": "N 53%, C 28%, Zn 19%; shifts C₂N₃ groups"}, {"frequency_cm-1": 39, "symmetry": "B3g", "area_percent_of_strongest": null, "kinetic_energy_and_motion": "N 55%, Zn 31%"}, {"frequency_cm-1": 51, "symmetry": "B2g", "area_percent_of_strongest": 6, "kinetic_energy_and_motion": "Zn 44%, N 43%"}, {"frequency_cm-1": 52, "symmetry": "B3g", "area_percent_of_strongest": 9, "kinetic_energy_and_motion": "N 77%, C 18%; turns C₂N₃ groups"}, {"frequency_cm-1": 52, "symmetry": "B1g", "area_percent_of_strongest": "<1", "kinetic_energy_and_motion": "N 71%, C 28%; shifts C₂N₃ groups"}, {"frequency_cm-1": 66, "symmetry": "B2g", "area_percent_of_strongest": 40, "kinetic_energy_and_motion": "N 52%, C 25%, Zn 22%; shifts C₂N₃ groups"}, {"frequency_cm-1": 74, "symmetry": "Ag", "area_percent_of_strongest": 17, "kinetic_energy_and_motion": "N 58%, C 30%; shifts C₂N₃ groups"}, {"frequency_cm-1": 80, "symmetry": "Ag", "area_percent_of_strongest": 3, "kinetic_energy_and_motion": "Zn 45%, N 39%, C 16%"}, {"frequency_cm-1": 81, "symmetry": "B1g", "area_percent_of_strongest": 4, "kinetic_energy_and_motion": "N 84%, C 16%; turns C₂N₃ groups"}, {"frequency_cm-1": 102, "symmetry": "B3g", "area_percent_of_strongest": 5, "kinetic_energy_and_motion": "N 87%; turns C₂N₃ groups"}, {"frequency_cm-1": 112, "symmetry": "B2g", "area_percent_of_strongest": 18, "kinetic_energy_and_motion": "N 74%, C 21%"}, {"frequency_cm-1": 114, "symmetry": "B1g", "area_percent_of_strongest": 2, "kinetic_energy_and_motion": "N 85%; turns C₂N₃ groups"}, {"frequency_cm-1": 120, "symmetry": "Ag", "area_percent_of_strongest": 13, "kinetic_energy_and_motion": "N 79%, C 20%; turns C₂N₃ groups"}, {"frequency_cm-1": 137, "symmetry": "B1g", "area_percent_of_strongest": 70, "kinetic_energy_and_motion": "N 79%, C 17%; turns C₂N₃ groups"}, {"frequency_cm-1": 154, "symmetry": "B3g", "area_percent_of_strongest": "<1", "kinetic_energy_and_motion": "N 71%, C 18%; turns C₂N₃ groups"}, {"frequency_cm-1": 155, "symmetry": "Ag", "area_percent_of_strongest": 12, "kinetic_energy_and_motion": "N 60%, Zn 20%, C 19%"}, {"frequency_cm-1": 157, "symmetry": "B1g", "area_percent_of_strongest": "<1", "kinetic_energy_and_motion": "N 61%, Zn 26%"}, {"frequency_cm-1": 161, "symmetry": "B2g", "area_percent_of_strongest": "<1", "kinetic_energy_and_motion": "N 62%, C 26%"}, {"frequency_cm-1": 169, "symmetry": "B3g", "area_percent_of_strongest": 5, "kinetic_energy_and_motion": "N 70%, C 17%; turns C₂N₃ groups"}, {"frequency_cm-1": 201, "symmetry": "Ag", "area_percent_of_strongest": 60, "kinetic_energy_and_motion": "N 86%"}, {"frequency_cm-1": 220, "symmetry": "B2g", "area_percent_of_strongest": "<1", "kinetic_energy_and_motion": "N 77%, C 23%"}, {"frequency_cm-1": 226, "symmetry": "Ag", "area_percent_of_strongest": 30, "kinetic_energy_and_motion": "N 60%, C 27%"}, {"frequency_cm-1": 233, "symmetry": "B2g", "area_percent_of_strongest": "<1", "kinetic_energy_and_motion": "N 79%"}, {"frequency_cm-1": 240, "symmetry": "Ag", "area_percent_of_strongest": 28, "kinetic_energy_and_motion": "N 81%, Zn 16%; bends C₂N₃ groups"}, {"frequency_cm-1": 244, "symmetry": "B2g", "area_percent_of_strongest": "<1", "kinetic_energy_and_motion": "N 73%, Zn 17%; bends C₂N₃ groups"}, {"frequency_cm-1": 281, "symmetry": "Ag", "area_percent_of_strongest": 19, "kinetic_energy_and_motion": "N 56%, Zn 26%, C 18%"}, {"frequency_cm-1": 285, "symmetry": "B2g", "area_percent_of_strongest": "<1", "kinetic_energy_and_motion": "N 48%, Zn 33%, C 18%"}, {"frequency_cm-1": 342, "symmetry": "B3g", "area_percent_of_strongest": 7, "kinetic_energy_and_motion": "N 46%, Zn 27%, C 27%; stretches Zn–N"}, {"frequency_cm-1": 343, "symmetry": "B1g", "area_percent_of_strongest": "<1", "kinetic_energy_and_motion": "N 46%, Zn 28%, C 26%; stretches Zn–N"}, {"frequency_cm-1": 352, "symmetry": "Ag", "area_percent_of_strongest": 2, "kinetic_energy_and_motion": "N 48%, Zn 31%, C 21%; stretches Zn–N"}, {"frequency_cm-1": 353, "symmetry": "B2g", "area_percent_of_strongest": 8, "kinetic_energy_and_motion": "N 48%, Zn 31%, C 21%; stretches Zn–N"}, {"frequency_cm-1": 503, "symmetry": "B3g", "area_percent_of_strongest": 1, "kinetic_energy_and_motion": "C 65%, N 35%; bends C₂N₃ groups"}, {"frequency_cm-1": 505, "symmetry": "B1g", "area_percent_of_strongest": "<1", "kinetic_energy_and_motion": "C 64%, N 36%; bends C₂N₃ groups"}, {"frequency_cm-1": 515, "symmetry": "B2g", "area_percent_of_strongest": 2, "kinetic_energy_and_motion": "C 80%, N 20%; bends C₂N₃ groups"}, {"frequency_cm-1": 515, "symmetry": "B1g", "area_percent_of_strongest": "<1", "kinetic_energy_and_motion": "C 79%, N 21%; bends C₂N₃ groups"}, {"frequency_cm-1": 515, "symmetry": "Ag", "area_percent_of_strongest": "<1", "kinetic_energy_and_motion": "C 81%, N 19%; bends C₂N₃ groups"}, {"frequency_cm-1": 518, "symmetry": "B3g", "area_percent_of_strongest": "<1", "kinetic_energy_and_motion": "C 78%, N 22%; bends C₂N₃ groups"}, {"frequency_cm-1": 521, "symmetry": "Ag", "area_percent_of_strongest": 4, "kinetic_energy_and_motion": "C 60%, N 40%; bends C₂N₃ groups"}, {"frequency_cm-1": 532, "symmetry": "B1g", "area_percent_of_strongest": "<1", "kinetic_energy_and_motion": "C 83%, N 17%; bends C₂N₃ groups"}, {"frequency_cm-1": 532, "symmetry": "B3g", "area_percent_of_strongest": "<1", "kinetic_energy_and_motion": "C 83%, N 17%; bends C₂N₃ groups"}, {"frequency_cm-1": 534, "symmetry": "B2g", "area_percent_of_strongest": "<1", "kinetic_energy_and_motion": "C 59%, N 41%; bends C₂N₃ groups"}, {"frequency_cm-1": 552, "symmetry": "B1g", "area_percent_of_strongest": 1, "kinetic_energy_and_motion": "C 76%, N 24%; bends C₂N₃ groups"}, {"frequency_cm-1": 556, "symmetry": "B3g", "area_percent_of_strongest": 2, "kinetic_energy_and_motion": "C 74%, N 25%; bends C₂N₃ groups"}, {"frequency_cm-1": 654, "symmetry": "Ag", "area_percent_of_strongest": 15, "kinetic_energy_and_motion": "C 66%, N 33%; bends C₂N₃ groups"}, {"frequency_cm-1": 660, "symmetry": "B2g", "area_percent_of_strongest": "<1", "kinetic_energy_and_motion": "C 64%, N 36%; bends C₂N₃ groups"}, {"frequency_cm-1": 660, "symmetry": "Ag", "area_percent_of_strongest": 13, "kinetic_energy_and_motion": "C 64%, N 36%; bends C₂N₃ groups"}, {"frequency_cm-1": 661, "symmetry": "B2g", "area_percent_of_strongest": "<1", "kinetic_energy_and_motion": "C 66%, N 34%; bends C₂N₃ groups"}, {"frequency_cm-1": 999, "symmetry": "Ag", "area_percent_of_strongest": 7, "kinetic_energy_and_motion": "N 81%, C 19%; stretches C–N symmetrically"}, {"frequency_cm-1": 999, "symmetry": "B2g", "area_percent_of_strongest": "<1", "kinetic_energy_and_motion": "N 80%, C 19%; stretches C–N symmetrically"}, {"frequency_cm-1": 1002, "symmetry": "Ag", "area_percent_of_strongest": 14, "kinetic_energy_and_motion": "N 79%, C 21%; stretches C–N symmetrically"}, {"frequency_cm-1": 1004, "symmetry": "B2g", "area_percent_of_strongest": "<1", "kinetic_energy_and_motion": "N 79%, C 21%; stretches C–N symmetrically"}, {"frequency_cm-1": 1474, "symmetry": "B3g", "area_percent_of_strongest": "<1", "kinetic_energy_and_motion": "N 99%; stretches C–N antisymmetrically"}, {"frequency_cm-1": 1476, "symmetry": "B1g", "area_percent_of_strongest": "<1", "kinetic_energy_and_motion": "N 99%; stretches C–N antisymmetrically"}, {"frequency_cm-1": 1494, "symmetry": "Ag", "area_percent_of_strongest": "<1", "kinetic_energy_and_motion": "N 99%; stretches C–N antisymmetrically"}, {"frequency_cm-1": 1495, "symmetry": "B2g", "area_percent_of_strongest": "<1", "kinetic_energy_and_motion": "N 99%; stretches C–N antisymmetrically"}, {"frequency_cm-1": 2248, "symmetry": "B3g", "area_percent_of_strongest": 3, "kinetic_energy_and_motion": "C 65%, N 35%; stretches C–N"}, {"frequency_cm-1": 2268, "symmetry": "B1g", "area_percent_of_strongest": 3, "kinetic_energy_and_motion": "C 65%, N 35%; stretches C–N"}, {"frequency_cm-1": 2287, "symmetry": "Ag", "area_percent_of_strongest": 5, "kinetic_energy_and_motion": "C 65%, N 35%; stretches C–N"}, {"frequency_cm-1": 2290, "symmetry": "B2g", "area_percent_of_strongest": 8, "kinetic_energy_and_motion": "C 65%, N 35%; stretches C–N"}, {"frequency_cm-1": 2326, "symmetry": "B2g", "area_percent_of_strongest": "<1", "kinetic_energy_and_motion": "C 67%, N 33%; stretches C–N"}, {"frequency_cm-1": 2328, "symmetry": "Ag", "area_percent_of_strongest": 79, "kinetic_energy_and_motion": "C 67%, N 33%; stretches C–N"}, {"frequency_cm-1": 2346, "symmetry": "Ag", "area_percent_of_strongest": 100, "kinetic_energy_and_motion": "C 66%, N 34%; stretches C–N"}, {"frequency_cm-1": 2350, "symmetry": "B2g", "area_percent_of_strongest": "<1", "kinetic_energy_and_motion": "C 66%, N 34%; stretches C–N"}], "optical_modes_by_where_symmetry_allows_them": {"Raman": "20Ag + 13B1g + 20B2g + 13B3g", "infrared": "19B1u + 12B2u + 19B3u", "neither Raman nor infrared": "13Au"}, "mean_electronic_permittivity": 2.76}, "ground_state": {"method": "r²SCAN+rVV10", "program": "dft", "energy_above_hull_meV_per_atom": 293, "magnetic_order": "none"}, "notes_on_the_results": {"notes": ["Its lines under 50 cm⁻¹ aren't counted among the strongest, in the shares or in the efficiencies. They lie close to the laser's own line, and their areas go nearly as the inverse square of an unsure frequency. As calculated, and in percent of the strongest line above 50 cm⁻¹, those areas are 22 at 19, 33 at 33 and 33 at 39 cm⁻¹.", "The line at 2328 cm⁻¹ is 79% as strong as the strongest, so the calculation's error could make them change places.", "In the vibration at 2346 cm⁻¹, with the largest move of an atom taken as 0.1 Å, the first-order changes of length include −0.11 to +0.17 Å for C–N (1.16 to 1.28 Å long, and changing most at 1.16) and −0.06 to −0.01 Å for Zn–N (1.92 to 1.95 Å long, and changing most at 1.92).", "For the three strongest lines above 50 cm⁻¹, the sites with at least 15% of the kinetic energy are: C2 (48%), N1 (24%) and C1 (17%) in the Ag line at 2346 cm⁻¹; C3 (65%) and N5 (32%) in the Ag line at 2328 cm⁻¹; N5 (47%) and N4 (23%) in the B1g line at 137 cm⁻¹. An element's sites are numbered in the structure's order.", "The lowest frequency is too near zero to tell whether the crystal would distort, since for such a vibration a real one under 34 cm⁻¹ can't be told from an imaginary one.", "An imaginary mode, Au at 14i cm⁻¹, isn't Raman-active, and so isn't among the lines.", "Its harmonic spectrum, by frozen waves, leaves it unsettled whether any mode is imaginary. The lowest came out at 18i cm⁻¹ at Γ."]}, "run_times": {"this_property": ["r²SCAN+rVV10 finite-difference Γ-point phonons with their ground state (44 atoms, 18 k-points): 5.6 min on 16 vCPUs (AMD EPYC).", "r²SCAN DFPT permittivity and Born charges with their ground state (44 atoms, 18 k-points, further k-points of its own for the field's response): 18 s on 16 vCPUs (AMD EPYC).", "r²SCAN DFPT Raman tensors and χ⁽²⁾ with their ground state (44 atoms, 2×2×2 k-mesh, 18-point k-mesh for the density and further k-points of its own for the field's response): 83 s on 16 vCPUs (AMD EPYC).", "Together these used 1.9 vCPU-hours."]}}